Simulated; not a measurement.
{"formula": "KCa(CO3)2", "space_group": "C2/c", "property": "Bader charges", "method": {"name": "r²SCAN, with Bader's analysis of the density", "program": "our DFT code", "known_error": "In our tests on over 100 crystals, our DFT code's and VASP's mean charges of an element differed by 0.01 e in the median, and by about 0.3 e at most, in perchlorates, where our DFT code's match a calculation with all the electrons."}, "notes": ["A Bader charge is not an oxidation state: in a salt it's usually smaller, and in an alloy it also counts how the atoms share the space.", "Our own script averages the atoms' charges, and gives any maximum of the density on a bond between two like atoms of a non-metal or metalloid to those atoms.", "Electrons between the atoms, as in an electride, count as an atom's unless the density has a maximum there.", "The remaining notes are on the crystal's structure and ground state.", "r²SCAN can give a metal moments that are too large, or that the real one lacks, and can choose the wrong order."], "caution": "The crystal's structure or ground state is in some doubt; see the notes after the results.", "values": {"mean_charges_e": {"K": 0.89, "Ca": 1.68, "C": 2.4, "O": -1.23}, "mean_basin_volumes_Å3": {"K": 19.2, "Ca": 11.8, "C": 3.1, "O": 16.4}}, "structure": {"cell": {"a": 8.456, "b": 9.924, "c": 6.955, "beta": 110.5}, "sites": [["K", "4e", 0, 0.1326, 0.25], ["Ca", "4e", 0, 0.5991, 0.25], ["C", "8f", 0.2347, 0.377, 0.2571], ["O", "8f", 0.0925, 0.3807, 0.1074], ["O", "8f", 0.178, 0.2303, 0.7057], ["O", "8f", 0.2189, 0.0192, 0.6297]], "relaxed_in": "r²SCAN", "starting_structure": "a calculated one from the Alexandria database"}, "ground_state": {"method": "r²SCAN", "program": "our DFT code", "energy_above_hull_meV_per_atom": 61, "magnetic_order": "ferromagnetic", "kind_of_order_is_decided_in_this_method": false}, "notes_on_the_results": {"notes": ["The remaining notes are on the crystal's structure and ground state.", "The magnetic order is undecided, since a rougher run with opposed spins, which are slight within the atomic spheres, ended near or below parallel spins and wasn't followed up.", "The crystal's carriers and moments are those of holes in its anions' p bands. A functional without exact exchange spreads such holes too far, and so can a hybrid on the same symmetric structure. A real crystal would probably trap them, on single anions or in bonds between two, and not be a magnetic metal."]}, "run_times": {"this_property": ["Our DFT code, r²SCAN single point with Bader charges (20 atoms, 360 k-points, spin-polarised): 33 s on 16 vCPUs (AMD EPYC)."]}}